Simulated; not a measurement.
{"formula": "V(PO4)F", "space_group": "P-1", "property": "electric field gradients and quadrupole couplings", "method": {"name": "r²SCAN+U (U = 1 eV on V)", "program": "dft", "known_error": "In our tests on 74 crystals, none a known magnet or with a U, 83 quadrupole couplings lay typically 10% from the measured ones, but small ones can be far off, and in four salts with nearly degenerate d orbitals Fe's Mössbauer splittings were mostly 1.6 to 3 times too large."}, "notes": ["The gradients are for atoms at rest. Vzz is the tensor's principal value of largest size. A coupling is the size of eQVzz/h, for the isotope's tabulated quadrupole moment Q (Stone, IAEA, INDC(NDS)-0833, 2021). A site's number counts its element's sites in the structure's order.", "The gradients are those of the magnetic state, whose order, uneven filling of the orbitals or slight distortion can give a site a gradient or an asymmetry that the structure's symmetry forbids. Where it makes a site's atoms differ, the largest is given. An NQR line leaves out the hyperfine field of that order, which would split it.", "The remaining notes are on the crystal's structure and ground state.", "r²SCAN+U can choose the wrong magnetic order, or give one to a crystal that really has none.", "A U can give moments to a compound with one d electron that really has none, as it does the metal SrVO₃, and VO₂, whose ions really pair."], "caution": "Some of these results are doubtful; see the notes after them.", "values": {"sites": {"V1": {"Vzz_1e21_V_per_m2": -4.97, "asymmetry": 0.07, "Vzz_axis": "towards a neighbouring O", "isotope": "51V", "quadrupole_coupling_size_MHz": 6.25, "highest_NQR_line_MHz": 1.34}, "V2": {"Vzz_1e21_V_per_m2": -5.42, "asymmetry": 0.26, "Vzz_axis": "towards a neighbouring O", "isotope": "51V", "quadrupole_coupling_size_MHz": 6.82, "highest_NQR_line_MHz": 1.45}, "P": {"Vzz_1e21_V_per_m2": 1.7, "asymmetry": 0.94}, "O1": {"Vzz_1e21_V_per_m2": 10.0, "asymmetry": 0.01, "isotope": "17O", "quadrupole_coupling_size_MHz": 6.21, "highest_NQR_line_MHz": 1.86}, "O2": {"Vzz_1e21_V_per_m2": 9.42, "asymmetry": 0.08, "isotope": "17O", "quadrupole_coupling_size_MHz": 5.83, "highest_NQR_line_MHz": 1.75}, "O3": {"Vzz_1e21_V_per_m2": 8.72, "asymmetry": 0.2, "isotope": "17O", "quadrupole_coupling_size_MHz": 5.4, "highest_NQR_line_MHz": 1.61}, "O4": {"Vzz_1e21_V_per_m2": 9.14, "asymmetry": 0.11, "isotope": "17O", "quadrupole_coupling_size_MHz": 5.66, "highest_NQR_line_MHz": 1.69}, "F": {"Vzz_1e21_V_per_m2": 11.8, "asymmetry": 0.26}}}, "structure": {"cell": {"a": 5.107, "b": 5.133, "c": 7.234, "alpha": 108.01, "beta": 109.4, "gamma": 94.69}, "sites": [["V", "1a", 0, 0, 0], ["V", "1h", 0.5, 0.5, 0.5], ["P", "2i", 0.1221, 0.4253, 0.7613], ["O", "2i", 0.1614, 0.2696, 0.9123], ["O", "2i", 0.1745, 0.6616, 0.4092], ["O", "2i", 0.1874, 0.7447, 0.8867], ["O", "2i", 0.3436, 0.3708, 0.6592], ["F", "2i", 0.32, 0.1509, 0.2658]], "relaxed_in": "r²SCAN+U (U = 1 eV on V)", "starting_structure": "a calculated one from the Alexandria database"}, "ground_state": {"method": "r²SCAN+U", "program": "dft", "energy_above_hull_meV_per_atom": 6, "magnetic_order": "ferromagnetic"}, "notes_on_the_results": {"notes": ["By Löwdin's projections, V1's d orbitals hold 3.00 electrons, and dxy + dx²−y² − (dxz + dyz)/2 − dz² is −0.34, with z along the axis of Vzz; V2's d orbitals hold 3.00 electrons, and dxy + dx²−y² − (dxz + dyz)/2 − dz² is −0.35, with z along the axis of Vzz. These counts move charge from anions to cations, so they compare only between sites with like neighbours, and to about 0.03 electron. A positive imbalance makes Vzz more positive, but uneven p orbitals, which aren't counted, often outweigh it.", "Where the asymmetry is near 1, Vzz's sign and axis say little.", "The remaining notes are on the crystal's structure and ground state.", "The crystal lies 6 meV per atom above another structure of this formula, one from the Materials Project in space group C2/c.", "The electrons with a U may settle in several states, and this is the lowest that a search found in this cell."]}, "run_times": {"this_property": ["r²SCAN+U single point with electric field gradients (14 atoms, 336 k-points, spin-polarised): 41 s on 16 vCPUs (AMD EPYC).", "r²SCAN+U single point (14 atoms, 336 k-points, spin-polarised): 62 s on 16 vCPUs (AMD EPYC).", "Together these used 27 vCPU-minutes."]}}